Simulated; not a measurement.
{"formula": "BaCoSbO5", "space_group": "C2/c", "property": "magnetic ground state among collinear orders", "method": {"name": "r²SCAN+U (U = 2.3 eV on Co)", "program": "dft", "known_error": "On oxides and halides with a U in our tests, it told rightly whether a magnet has a net moment or is an antiferromagnet in 158 of 184, missed measured ordered moments by 0.3 μB on average, and gave an order to 10 of 11 that really have none. Its competing phases and elements may have used one too. Put on one zero, their energies agreed within 0.13 meV per atom in nine of ten, but about one magnetic run in fifty ended in another state."}, "notes": ["The moments are spins alone, and a site's is that within a sphere whose radius is about 0.4 of its atom's shortest bond.", "A label such as O2 counts that element's sites, in the structure's order.", "The values with spin–orbit coupling rest on a further run, with no atom moved and the spins started along c. All the others leave it out.", "In our tests on oxides, the gap in r²SCAN with a U missed measured ones by 0.5 eV on average, and was about as often too wide as too narrow."], "caution": "Some of these results are doubtful; see the notes after them.", "values": {"magnetic_order": "antiferromagnetic", "kind_of_order_is_decided_in_this_method": true, "net_moment_μB_per_formula_unit": 0.0, "site_moments_μB": {"Co": [2.85, -2.85], "O2": [0.14, -0.14], "O3": [0.2, -0.2]}, "with_spin_orbit": {"sizes_of_spin_moments_μB": {"Co": 2.84, "O": {"from": 0.01, "to": 0.2}}}, "without_it_on_the_same_k_points": {"sizes_of_spin_moments_μB": {"Co": 2.84, "O": {"from": 0.01, "to": 0.2}}}, "list_of_orders": [{"order": "the ground state's order (spins opposed in all of the Co–Co pairs at 4.21 Å and none at 5.16 Å)", "energy_meV_per_magnetic_atom": -15.7}, {"order": "spins opposed in none of the Co–Co pairs at 4.21 Å and all at 5.16 Å", "energy_meV_per_magnetic_atom": -15.4}, {"order": "spins opposed in half of the Co–Co pairs at 4.21 Å and half at 5.16 Å", "energy_meV_per_magnetic_atom": -14.8}, {"order": "spins opposed in none of the Co–Co pairs at 4.21 Å and half at 5.16 Å", "energy_meV_per_magnetic_atom": -9.2}, {"order": "parallel spins", "energy_meV_per_magnetic_atom": 0}]}, "structure": {"cell": {"a": 6.879, "b": 9.625, "c": 7.419, "beta": 111.55}, "sites": [["Ba", "4e", 0, 0.3358, 0.25], ["Co", "4e", 0, 0.6866, 0.25], ["Sb", "4a", 0, 0, 0], ["O", "4e", 0, 0.0643, 0.25], ["O", "8f", 0.088, 0.1909, 0.5964], ["O", "8f", 0.1975, 0.4331, 0.9192]], "relaxed_in": "r²SCAN+U (U = 2.3 eV on Co)", "starting_structure": "a calculated one from the Alexandria database"}, "ground_state": {"method": "r²SCAN+U", "program": "dft", "energy_above_hull_meV_per_atom": 75}, "notes_on_the_results": {"notes": ["By their coarse meshes of k-points, the list's energies can be several meV off.", "Spins are opposed in all of the Co–Co pairs at 4.21 Å and in none at 5.16 Å. The spins form alternating (100) layers, 3.2 Å apart.", "This is the lowest state found from 11 collinear starts. The list's distances and energies, per Co, are from rougher runs with fewer k-points, on the structure relaxed from parallel spins. With the full k-points, and relaxed only where that promised a gain, this state lies 15.7 meV per Co below parallel spins. Relaxing this order promised next to no gain, so its structure is the one to which the parallel start relaxed. The list leaves out further states, from −8.9 up.", "The electrons with a U may settle in several states, and this is the lowest that a search found in this cell."]}}